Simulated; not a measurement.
{"pair": "Cr–W", "atomic_numbers": [24, 74], "series": ["Short-range repulsion between Cr and another atom", "Short-range repulsion between W and another atom"], "about": "The energy of two neutral atoms as they're pushed together, over that of the separate atoms in the same method. It sets how an ion scatters and slows in plasma etching, sputtering and implantation. Each value is that of the lowest electronic state found with the nuclei at rest. A real collision can be too fast to stay in that state, and can eject electrons, and in a solid the neighbours change the last few eV.", "method": "All-electron calculations in PySCF, spin-unrestricted, with scalar relativity (spin-free X2C), Gaussian nuclei, density fitting and no spin–orbit coupling. The basis is Dyall's uncontracted all-electron triple-zeta one, to which we added even-tempered diffuse functions, and d and f functions in its gaps. It has no counterpoise correction. Of the functionals, r²SCAN is the main one, and only ωB97M-V has a term for dispersion.", "search": "At each distance r²SCAN searched the spins and the numbers of filled σ, π, δ and φ orbitals, in the like double-zeta basis, with real orbitals and the symmetry C2v. It moved one electron at a time, tried the neighbouring distances' configurations and orbitals, and tried opposite spins on the two atoms. The other methods ranked up to twelve of its configurations within 2 eV of its lowest, in that basis. Its own lowest few and each of theirs were then run in the triple-zeta basis, where each method gives its lowest. They all start from r²SCAN's orbitals, so they can miss a state that it puts higher or lacks, as where Hartree–Fock would part the two spins further, or slide into another of the same symmetry. No solution's stability was tested, so one may be a saddle point, and too high. For each free atom, up to eight within 2 eV were run in every method. A d-block atom was also run from every high-spin filling of its s and d orbitals, and of their hybrids. Under about 100 eV, Hartree–Fock then made a like search of its own for the pair, and gives the lower of its two results. MP2 and CCSD(T) weren't run on that search's states.", "correlated_methods": "CCSD(T) is unrestricted MP2 in the triple-zeta basis, plus the difference between CCSD(T) and MP2 in the double-zeta one, without its highest empty orbitals. For the pair it's the lowest over the configurations that are lowest in r²SCAN, ωB97M-V or MP2. A run with an amplitude over 0.6 has broken down, and isn't counted, for the pair or for an atom. CCSD(T) also needs the same Hartree–Fock determinant in both bases. So under 100 eV it isn't given where a jump in the difference between their MP2 correlation energies suggests otherwise, as at about 0.2% of points. MP2 and CCSD(T) correlate the outer 38 of the 98 electrons, and are given only at distances where a gap still lies between those and the rest. In MP2 tests of four heavy pairs that freeze shallow shells, that raised the repulsion by up to 4% at 20 to 110 eV, and by up to 16% at a few eV.", "formulas": "ZBL, Kr–C and Molière aren't calculations of this pair. They're the general screened Coulomb formulas that simulators of sputtering and implantation use, with the last two on Firsov's screening length, as in SDTrimSP's manual (Mutzke et al., report IPP 2019-02).", "numerical_checks": "A sample of 89 pairs was searched again, about twice as widely. Atoms with open d shells are the hardest to search, and there is one such atom in 39 of those pairs, and two in 14. Of the sample's 1845 distances, the second search was over 0.05 eV lower at 5 (at worst by 0.08 eV, for Mg–La at 2.2 Å, or 4% of its energy of 2.11 eV), and the first at 4 (at worst by 0.12 eV, for Br–Zr at 2 Å, or 7.1% of its energy of -1.67 eV). At 24 test geometries of 12 pairs, a much finer grid, exact integrals on the same density, and dropping fewer nearly dependent functions each moved r²SCAN's repulsion by at most 0.004 eV, and at most 0.7%.", "lab_check": "This sort of pair hasn't been checked against measurements, which we have only for pairs of noble gases. Pairs of noble gases missed our check against 26 curves of 14 pairs, which were fitted to the scattering of fast beams between 1954 and 1974, and mostly come from one review (Leonas, Sov. Phys. Usp. 15, 266 (1973)). At the middles of those curves, from 0.4 to 78 eV, r²SCAN's closest approach is off by a mean 5.4% (the mark was 5%, the signed mean is +3.7% and the worst 13%), CCSD(T)'s by 5.4% and the ZBL formula's by 9.7%. In its changes between pairs, of a mean 0.61 Å, r²SCAN is off by 21% (the mark was a third), with the right sign in 219 of the 222 over 0.1 Å.", "doubts": ["All the methods lack spin–orbit coupling, which is strong in W. In rough tests of six pairs with W, Pt, Pb or Bi (smeared r²SCAN without spin, in the double-zeta basis), it raised the repulsion by 8 to 48% at 2 to 5 eV, and moved it by up to 5% near 35 eV, and by at most 0.6% over 200 eV. So the last few eV are probably too low, and the free atom's spin needn't be the real one's.", "Some of these results are doubtful; see the notes after them."], "free_atoms_in_r²SCAN": {"Cr": {"spin": 6, "highest_filled_level_eV": -3.82}, "W": {"spin": 6, "highest_filled_level_eV": -4.3}}, "energies_eV": [{"distance_Å": 0.3, "r²SCAN": 9827.4, "LDA": 9807.5, "PBE0": 9822.1, "ωB97M-V": 9825.6, "Hartree–Fock": 9829.5, "ZBL": 10726.7, "Kr–C": 9960.7, "Molière": 10640.2}, {"distance_Å": 0.35, "r²SCAN": 6540.7, "LDA": 6524.0, "PBE0": 6536.8, "ωB97M-V": 6540.0, "Hartree–Fock": 6544.7, "ZBL": 7177.1, "Kr–C": 6637.8, "Molière": 7425.7}, {"distance_Å": 0.4, "r²SCAN": 4442.6, "LDA": 4428.5, "PBE0": 4439.7, "ωB97M-V": 4441.6, "Hartree–Fock": 4446.8, "ZBL": 4970.7, "Kr–C": 4568.7, "Molière": 5342.5}, {"distance_Å": 0.45, "r²SCAN": 3090.5, "LDA": 3078.8, "PBE0": 3088.6, "ωB97M-V": 3089.8, "Hartree–Fock": 3095.2, "ZBL": 3539.0, "Kr–C": 3227.8, "Molière": 3927.7}, {"distance_Å": 0.5, "r²SCAN": 2208.5, "LDA": 2198.5, "PBE0": 2207.1, "ωB97M-V": 2208.2, "Hartree–Fock": 2213.2, "ZBL": 2576.8, "Kr–C": 2330.3, "Molière": 2933.8}, {"distance_Å": 0.6, "r²SCAN": 1194.6, "LDA": 1186.8, "PBE0": 1193.9, "ωB97M-V": 1194.8, "Hartree–Fock": 1200.9, "ZBL": 1439.6, "Kr–C": 1279.3, "Molière": 1692.9}, {"distance_Å": 0.7, "r²SCAN": 662.2, "LDA": 655.2, "PBE0": 661.8, "ωB97M-V": 662.2, "Hartree–Fock": 669.9, "ZBL": 847.6, "Kr–C": 740.6, "Molière": 1007.7}, {"distance_Å": 0.8, "r²SCAN": 368.6, "LDA": 362.9, "PBE0": 368.4, "ωB97M-V": 368.5, "Hartree–Fock": 376.2, "ZBL": 518.9, "Kr–C": 445.6, "Molière": 613.0}, {"distance_Å": 0.9, "r²SCAN": 209.4, "LDA": 204.5, "PBE0": 209.4, "ωB97M-V": 209.3, "Hartree–Fock": 217.1, "ZBL": 327.6, "Kr–C": 275.8, "Molière": 378.9}, {"distance_Å": 1.0, "r²SCAN": 120.7, "LDA": 116.2, "PBE0": 120.9, "ωB97M-V": 120.7, "Hartree–Fock": 129.1, "ZBL": 212.2, "Kr–C": 174.3, "Molière": 237.2}, {"distance_Å": 1.1, "r²SCAN": 69.36, "LDA": 64.98, "PBE0": 69.58, "ωB97M-V": 69.37, "Hartree–Fock": 78.37, "MP2": 63.58, "CCSD(T)": 68.17, "ZBL": 140.5, "Kr–C": 112.0, "Molière": 150.0}, {"distance_Å": 1.2, "r²SCAN": 38.74, "LDA": 34.45, "PBE0": 39.11, "ωB97M-V": 38.91, "Hartree–Fock": 48.52, "MP2": 32.56, "CCSD(T)": 37.68, "ZBL": 94.84, "Kr–C": 72.79, "Molière": 95.61}, {"distance_Å": 1.3, "r²SCAN": 20.49, "LDA": 16.25, "PBE0": 21.03, "ωB97M-V": 20.86, "Hartree–Fock": 30.83, "MP2": 13.32, "CCSD(T)": 19.47, "ZBL": 65.2, "Kr–C": 47.77, "Molière": 61.39}, {"distance_Å": 1.4, "r²SCAN": 9.856, "LDA": 5.679, "PBE0": 10.59, "ωB97M-V": 10.47, "Hartree–Fock": 20.11, "MP2": -0.029, "CCSD(T)": 8.586, "ZBL": 45.56, "Kr–C": 31.59, "Molière": 39.65}, {"distance_Å": 1.5, "r²SCAN": 3.939, "LDA": -0.186, "PBE0": 4.851, "ωB97M-V": 4.808, "Hartree–Fock": 13.55, "MP2": -7.813, "CCSD(T)": 2.636, "ZBL": 32.31, "Kr–C": 21.02, "Molière": 25.74}, {"distance_Å": 1.6, "r²SCAN": 0.892, "LDA": -3.195, "PBE0": 1.966, "ωB97M-V": 2.014, "Hartree–Fock": 9.43, "MP2": -11.01, "CCSD(T)": -0.14, "ZBL": 23.23, "Kr–C": 14.06, "Molière": 16.78}, {"distance_Å": 1.8, "r²SCAN": -1.328, "LDA": -4.819, "PBE0": -0.608, "ωB97M-V": -0.535, "Hartree–Fock": 4.846, "MP2": -2.566, "CCSD(T)": -1.716, "ZBL": 12.44, "Kr–C": 6.366, "Molière": 7.217}, {"distance_Å": 2.0, "r²SCAN": -1.772, "LDA": -4.343, "PBE0": -1.271, "ωB97M-V": -1.195, "Hartree–Fock": 2.538, "MP2": -0.51, "CCSD(T)": -1.949, "ZBL": 6.929, "Kr–C": 2.922, "Molière": 3.142}], "closest_approach": {"about": "The turning point of a head-on collision with that energy in the centre-of-mass frame, by interpolating each method's energies.", "values": [{"energy_eV": 1, "distance_Å": {"r²SCAN": 1.595, "LDA": 1.474, "PBE0": 1.651, "ωB97M-V": 1.654, "MP2": 1.39, "CCSD(T)": 1.547, "ZBL": 2.734, "Kr–C": 2.28, "Molière": 2.279}, "formulas'_errors_in_%_of_r²SCAN's_distance": {"ZBL": 71.5, "Kr–C": 43.0, "Molière": 42.9}, "of_the_methods_but_Hartree–Fock": {"spread_in_%_of_r²SCAN's_distance": 16.6, "against_ZBL": "all stop the atoms closer together"}}, {"energy_eV": 3, "distance_Å": {"r²SCAN": 1.524, "LDA": 1.438, "PBE0": 1.557, "ωB97M-V": 1.557, "Hartree–Fock": 1.948, "MP2": 1.372, "CCSD(T)": 1.491, "ZBL": 2.305, "Kr–C": 1.993, "Molière": 2.011}, "formulas'_errors_in_%_of_r²SCAN's_distance": {"ZBL": 51.3, "Kr–C": 30.8, "Molière": 32.0}, "of_the_methods_but_Hartree–Fock": {"spread_in_%_of_r²SCAN's_distance": 12.1, "against_ZBL": "all stop the atoms closer together"}}, {"energy_eV": 10, "distance_Å": {"r²SCAN": 1.398, "LDA": 1.352, "PBE0": 1.408, "ωB97M-V": 1.406, "Hartree–Fock": 1.583, "MP2": 1.321, "CCSD(T)": 1.383, "ZBL": 1.873, "Kr–C": 1.686, "Molière": 1.722}, "formulas'_errors_in_%_of_r²SCAN's_distance": {"ZBL": 34.0, "Kr–C": 20.6, "Molière": 23.2}, "of_the_methods_but_Hartree–Fock": {"spread_in_%_of_r²SCAN's_distance": 6.2, "against_ZBL": "all stop the atoms closer together"}}, {"energy_eV": 30, "distance_Å": {"r²SCAN": 1.241, "LDA": 1.22, "PBE0": 1.244, "ωB97M-V": 1.243, "Hartree–Fock": 1.306, "MP2": 1.211, "CCSD(T)": 1.236, "ZBL": 1.522, "Kr–C": 1.413, "Molière": 1.464}, "formulas'_errors_in_%_of_r²SCAN's_distance": {"ZBL": 22.6, "Kr–C": 13.8, "Molière": 18.0}, "of_the_methods_but_Hartree–Fock": {"spread_in_%_of_r²SCAN's_distance": 2.6, "against_ZBL": "all stop the atoms closer together"}}, {"energy_eV": 100, "distance_Å": {"r²SCAN": 1.034, "LDA": 1.026, "PBE0": 1.035, "ωB97M-V": 1.034, "Hartree–Fock": 1.051, "ZBL": 1.186, "Kr–C": 1.126, "Molière": 1.19}, "formulas'_errors_in_%_of_r²SCAN's_distance": {"ZBL": 14.7, "Kr–C": 8.9, "Molière": 15.1}, "of_the_methods_but_Hartree–Fock": {"spread_in_%_of_r²SCAN's_distance": 0.8, "against_ZBL": "all stop the atoms closer together"}}, {"energy_eV": 300, "distance_Å": {"r²SCAN": 0.836, "LDA": 0.833, "PBE0": 0.836, "ωB97M-V": 0.836, "Hartree–Fock": 0.841, "ZBL": 0.92, "Kr–C": 0.882, "Molière": 0.95}, "formulas'_errors_in_%_of_r²SCAN's_distance": {"ZBL": 10.0, "Kr–C": 5.5, "Molière": 13.6}, "of_the_methods_but_Hartree–Fock": {"spread_in_%_of_r²SCAN's_distance": 0.4, "against_ZBL": "all stop the atoms closer together"}}, {"energy_eV": 1000, "distance_Å": {"r²SCAN": 0.63, "LDA": 0.629, "PBE0": 0.63, "ωB97M-V": 0.63, "Hartree–Fock": 0.631, "ZBL": 0.668, "Kr–C": 0.644, "Molière": 0.702}, "formulas'_errors_in_%_of_r²SCAN's_distance": {"ZBL": 6.0, "Kr–C": 2.2, "Molière": 11.4}, "of_the_methods_but_Hartree–Fock": {"spread_in_%_of_r²SCAN's_distance": 0.2, "against_ZBL": "all stop the atoms closer together"}}, {"energy_eV": 3000, "distance_Å": {"r²SCAN": 0.4543, "LDA": 0.4537, "PBE0": 0.4542, "ωB97M-V": 0.4542, "Hartree–Fock": 0.4545, "ZBL": 0.4756, "Kr–C": 0.461, "Molière": 0.4961}, "formulas'_errors_in_%_of_r²SCAN's_distance": {"ZBL": 4.7, "Kr–C": 1.5, "Molière": 9.2}, "of_the_methods_but_Hartree–Fock": {"spread_in_%_of_r²SCAN's_distance": 0.1, "against_ZBL": "all stop the atoms closer together"}}]}, "momentum_transfer_cross_section": {"about": "The classical scattering integral of 1 − cos θ over the impact area, at that energy in the centre-of-mass frame, by our own quadrature. A calculated curve counts only where it's positive, so the pair's attraction is left out. The nuclear stopping is the energy that the moving atom loses to one at rest, integrated over the impact area, and so is that area times half its loss in a head-on collision. It's for the elements' mean masses, and leaves out electronic stopping.", "values": [{"energy_eV": 100, "area_Å²": {"r²SCAN": 3.8, "LDA": 3.74, "PBE0": 3.79, "ωB97M-V": 3.79, "ZBL": 5.13, "Kr–C": 4.58, "Molière": 5.04}, "formulas'_errors_in_%_of_r²SCAN's_area": {"ZBL": 35.0, "Kr–C": 20.4, "Molière": 32.6}, "nuclear_stopping": {"Cr on W": {"energy_in_the_laboratory_eV": 128, "eV_Å²": {"r²SCAN": 168.0, "ZBL": 226.0}}, "W on Cr": {"energy_in_the_laboratory_eV": 454, "eV_Å²": {"r²SCAN": 592.0, "ZBL": 800.0}}}}, {"energy_eV": 300, "area_Å²": {"r²SCAN": 2.55, "LDA": 2.54, "PBE0": 2.55, "ωB97M-V": 2.55, "ZBL": 3.15, "Kr–C": 2.89, "Molière": 3.3}, "formulas'_errors_in_%_of_r²SCAN's_area": {"ZBL": 23.6, "Kr–C": 13.3, "Molière": 29.4}, "nuclear_stopping": {"Cr on W": {"energy_in_the_laboratory_eV": 385, "eV_Å²": {"r²SCAN": 338.0, "ZBL": 417.0}}, "W on Cr": {"energy_in_the_laboratory_eV": 1361, "eV_Å²": {"r²SCAN": 1190.0, "ZBL": 1480.0}}}}, {"energy_eV": 1000, "area_Å²": {"r²SCAN": 1.51, "LDA": 1.5, "PBE0": 1.5, "ωB97M-V": 1.5, "ZBL": 1.72, "Kr–C": 1.6, "Molière": 1.89}, "formulas'_errors_in_%_of_r²SCAN's_area": {"ZBL": 14.5, "Kr–C": 6.3, "Molière": 25.5}, "nuclear_stopping": {"Cr on W": {"energy_in_the_laboratory_eV": 1283, "eV_Å²": {"r²SCAN": 664.0, "ZBL": 760.0}}, "W on Cr": {"energy_in_the_laboratory_eV": 4536, "eV_Å²": {"r²SCAN": 2350.0, "ZBL": 2690.0}}}}, {"energy_eV": 3000, "area_Å²": {"r²SCAN": 0.826, "LDA": 0.824, "PBE0": 0.826, "ωB97M-V": 0.826, "ZBL": 0.911, "Kr–C": 0.853, "Molière": 1.01}, "formulas'_errors_in_%_of_r²SCAN's_area": {"ZBL": 10.3, "Kr–C": 3.2, "Molière": 21.7}, "nuclear_stopping": {"Cr on W": {"energy_in_the_laboratory_eV": 3849, "eV_Å²": {"r²SCAN": 1090.0, "ZBL": 1200.0}}, "W on Cr": {"energy_in_the_laboratory_eV": 13607, "eV_Å²": {"r²SCAN": 3860.0, "ZBL": 4260.0}}}}]}, "electronic_states": {"about": "In r²SCAN. The screening is the energy as a share of the bare nuclei's repulsion. The spin is the excess of electrons with one spin over those with the other, or 2S. Where S² is well over S(S + 1), the determinant mixes several spin states, and its spin needn't be the true ground state's. Other methods' spins are given where their lowest configuration's differs. A dipole is positive if the second atom's end is. The next configuration's energy is over the lowest's, and is given only where one that was run lies within 1 eV. It has to differ in its numbers of σ, π, δ or φ electrons, or of doubly filled orbitals.", "values": [{"distance_Å": 0.3, "screening": 0.115, "electrons": "36 σ, 42 π, 16 δ, 4 φ", "spin": 2, "S²": 2.01, "highest_filled_level_eV": -5.45, "dipole_D": 0.48, "next_configuration_eV": 0.38, "starts_tried": 20}, {"distance_Å": 0.35, "screening": 0.0895, "electrons": "35 σ, 42 π, 17 δ, 4 φ", "spin": 4, "S²": 6.01, "highest_filled_level_eV": -5.4, "dipole_D": 0.89, "starts_tried": 20}, {"distance_Å": 0.4, "screening": 0.0695, "electrons": "36 σ, 40 π, 18 δ, 4 φ", "spin": 2, "S²": 2.02, "highest_filled_level_eV": -5.52, "dipole_D": -0.5, "next_configuration_eV": 0.38, "starts_tried": 25}, {"distance_Å": 0.45, "screening": 0.0544, "electrons": "36 σ, 40 π, 18 δ, 4 φ", "spin": 2, "S²": 2.02, "highest_filled_level_eV": -2.98, "dipole_D": -3.34, "next_configuration_eV": 0.13, "starts_tried": 21}, {"distance_Å": 0.5, "screening": 0.0432, "electrons": "37 σ, 40 π, 17 δ, 4 φ", "spin": 2, "S²": 2.01, "highest_filled_level_eV": -3.41, "dipole_D": 0.99, "next_configuration_eV": 0.03, "starts_tried": 21}, {"distance_Å": 0.6, "screening": 0.028, "electrons": "36 σ, 42 π, 16 δ, 4 φ", "spin": 2, "S²": 2.01, "highest_filled_level_eV": -3.01, "dipole_D": 0.26, "next_configuration_eV": 0.32, "starts_tried": 18}, {"distance_Å": 0.7, "screening": 0.0181, "electrons": "38 σ, 40 π, 16 δ, 4 φ", "spin": 0, "S²": 0.54, "highest_filled_level_eV": -3.23, "dipole_D": -0.15, "next_configuration_eV": 0.12, "starts_tried": 15}, {"distance_Å": 0.8, "screening": 0.0115, "electrons": "38 σ, 40 π, 16 δ, 4 φ", "spin": 0, "S²": 0.0, "highest_filled_level_eV": -3.63, "dipole_D": -1.66, "next_configuration_eV": 0.98, "starts_tried": 9}, {"distance_Å": 0.9, "screening": 0.00737, "electrons": "38 σ, 40 π, 16 δ, 4 φ", "spin": 0, "S²": 0.0, "highest_filled_level_eV": -3.74, "dipole_D": -1.69, "starts_tried": 8}, {"distance_Å": 1.0, "screening": 0.00472, "electrons": "38 σ, 40 π, 16 δ, 4 φ", "spin": 0, "S²": 0.0, "highest_filled_level_eV": -3.74, "dipole_D": -1.74, "starts_tried": 8}, {"distance_Å": 1.1, "screening": 0.00298, "electrons": "38 σ, 40 π, 16 δ, 4 φ", "spin": 0, "S²": 0.0, "highest_filled_level_eV": -3.73, "dipole_D": -1.82, "next_configuration_eV": 0.96, "starts_tried": 8}, {"distance_Å": 1.2, "screening": 0.00182, "electrons": "38 σ, 40 π, 16 δ, 4 φ", "spin": 0, "S²": 0.11, "highest_filled_level_eV": -3.78, "dipole_D": -1.64, "next_configuration_eV": 0.88, "starts_tried": 12}, {"distance_Å": 1.3, "screening": 0.00104, "electrons": "38 σ, 40 π, 16 δ, 4 φ", "spin": 0, "S²": 0.11, "highest_filled_level_eV": -3.89, "dipole_D": -1.68, "next_configuration_eV": 0.9, "starts_tried": 20}, {"distance_Å": 1.4, "screening": 0.00054, "electrons": "38 σ, 40 π, 16 δ, 4 φ", "spin": 0, "S²": 0.07, "highest_filled_level_eV": -4.05, "dipole_D": -1.77, "starts_tried": 25}, {"distance_Å": 1.5, "screening": 0.000231, "electrons": "38 σ, 40 π, 16 δ, 4 φ", "spin": 0, "S²": 0.0, "highest_filled_level_eV": -4.27, "dipole_D": -1.87, "starts_tried": 26}, {"distance_Å": 1.6, "screening": 5.58e-05, "electrons": "38 σ, 40 π, 16 δ, 4 φ", "spin": 0, "S²": 0.02, "highest_filled_level_eV": -4.53, "dipole_D": -1.78, "starts_tried": 24}, {"distance_Å": 1.8, "screening": -9.35e-05, "electrons": "38 σ, 40 π, 16 δ, 4 φ", "spin": 0, "S²": 1.77, "highest_filled_level_eV": -4.18, "dipole_D": -1.22, "spin_in_other_methods": {"MP2": 2}, "starts_tried": 31}, {"distance_Å": 2.0, "screening": -0.000139, "electrons": "38 σ, 40 π, 16 δ, 4 φ", "spin": 0, "S²": 2.97, "highest_filled_level_eV": -4.0, "dipole_D": -1.12, "starts_tried": 30}]}, "convergence_with_the_basis": [{"distance_Å": 0.45, "r²SCAN_eV": {"double_zeta": 3125.7, "triple_zeta": 3090.5, "quadruple_zeta": 3087.2}, "triple_over_quadruple_in_%": 0.1}, {"distance_Å": 0.8, "r²SCAN_eV": {"double_zeta": 377.6, "triple_zeta": 368.6, "quadruple_zeta": 367.3}, "triple_over_quadruple_in_%": 0.3}, {"distance_Å": 1.2, "r²SCAN_eV": {"double_zeta": 39.55, "triple_zeta": 38.74, "quadruple_zeta": 38.5}, "triple_over_quadruple_in_%": 0.6}, {"distance_Å": 1.5, "r²SCAN_eV": {"double_zeta": 4.07, "triple_zeta": 3.939, "quadruple_zeta": 3.856}, "triple_over_quadruple_in_%": 2.2}], "against_VASP": {"about": "How close VASP's PAW files can come. These are other runs than those above: r²SCAN without spin and with Fermi smearing of 0.3 eV, for the pair and its atoms, so that both codes treat spin and occupations alike. The values are free energies. VASP had its PBE-made files, a cubic box of 11 Å and the stated cutoff. Its error is against PySCF with all electrons, and includes those of its frozen cores, its overlapping spheres, its cutoff and its box, and that of PySCF's basis. The box's reached 3.5% in tests with Cs, at 3 eV. VASP's error is given as a percentage only where the all-electron repulsion is over 3 eV. A null is a run that didn't converge or finish, as VASP's may not where its spheres overlap far.", "values": [{"distance_Å": 1.0, "all_electrons_eV": 113.5, "VASP_eV": {"Cr and W at 400 eV": 31.24, "Cr_pv and W_sv at 400 eV": 133.8, "Cr_sv_GW and W_sv_GW at 900 eV": 132.9}, "error_in_%": {"Cr and W at 400 eV": -72.5, "Cr_pv and W_sv at 400 eV": 17.9, "Cr_sv_GW and W_sv_GW at 900 eV": 17.1}}, {"distance_Å": 1.1, "all_electrons_eV": 62.1, "VASP_eV": {"Cr and W at 400 eV": 13.48, "Cr_pv and W_sv at 400 eV": 72.37, "Cr_sv_GW and W_sv_GW at 900 eV": 72.78}, "error_in_%": {"Cr and W at 400 eV": -78.3, "Cr_pv and W_sv at 400 eV": 16.6, "Cr_sv_GW and W_sv_GW at 900 eV": 17.2}}, {"distance_Å": 1.2, "all_electrons_eV": 31.49, "VASP_eV": {"Cr and W at 400 eV": 2.543, "Cr_pv and W_sv at 400 eV": 36.79, "Cr_sv_GW and W_sv_GW at 900 eV": 36.45}, "error_in_%": {"Cr and W at 400 eV": -91.9, "Cr_pv and W_sv at 400 eV": 16.8, "Cr_sv_GW and W_sv_GW at 900 eV": 15.8}}, {"distance_Å": 1.3, "all_electrons_eV": 13.24, "VASP_eV": {"Cr and W at 400 eV": -4.028, "Cr_pv and W_sv at 400 eV": 16.57, "Cr_sv_GW and W_sv_GW at 900 eV": 15.28}, "error_in_%": {"Cr and W at 400 eV": -130.4, "Cr_pv and W_sv at 400 eV": 25.1, "Cr_sv_GW and W_sv_GW at 900 eV": 15.4}}, {"distance_Å": 1.4, "all_electrons_eV": 2.625, "VASP_eV": {"Cr and W at 400 eV": -7.586, "Cr_pv and W_sv at 400 eV": 5.19, "Cr_sv_GW and W_sv_GW at 900 eV": 3.445}}, {"distance_Å": 1.5, "all_electrons_eV": -3.278, "VASP_eV": {"Cr and W at 400 eV": -9.206, "Cr_pv and W_sv at 400 eV": -1.19, "Cr_sv_GW and W_sv_GW at 900 eV": -2.906}}, {"distance_Å": 1.6, "all_electrons_eV": -6.324, "VASP_eV": {"Cr and W at 400 eV": -9.711, "Cr_pv and W_sv at 400 eV": -4.719, "Cr_sv_GW and W_sv_GW at 900 eV": -6.132}}, {"distance_Å": 1.8, "all_electrons_eV": -8.082, "VASP_eV": {"Cr and W at 400 eV": -9.175, "Cr_pv and W_sv at 400 eV": -7.376, "Cr_sv_GW and W_sv_GW at 900 eV": -8.021}}, {"distance_Å": 2.0, "all_electrons_eV": -7.472, "VASP_eV": {"Cr and W at 400 eV": -7.831, "Cr_pv and W_sv at 400 eV": -7.225, "Cr_sv_GW and W_sv_GW at 900 eV": -7.437}}, {"distance_Å": 2.2, "all_electrons_eV": -6.212, "VASP_eV": {"Cr and W at 400 eV": -6.321, "Cr_pv and W_sv at 400 eV": -6.087, "Cr_sv_GW and W_sv_GW at 900 eV": -6.175}}]}, "notes_on_the_results": {"doubts": ["At 1.2, 1.3, 1.6, 1.8 Å a coupled-cluster amplitude is over 0.25, so one determinant describes the pair poorly, and MP2 and CCSD(T) are less sure there.", "At 1.2, 1.3, 1.4, 1.5, 1.6 Å MP2 is over 1.5 eV and over 10% from CCSD(T), so its second order isn't enough there."]}, "run_times": ["a free atom's levels in PySCF, in r²SCAN and then Hartree–Fock, to choose its frozen core, 2 runs (1 atoms): 7 to 18 s each on 16 vCPUs (AMD EPYC).", "all-electron runs of a free atom in PySCF: a search of its configurations in r²SCAN, and then LDA, PBE0, ωB97M-V, Hartree–Fock, MP2 and CCSD(T), 2 runs (1 atoms): 27 to 366 s each on 16 vCPUs (Intel Xeon).", "all-electron runs of the pair at each distance in PySCF: a search of its configurations in r²SCAN, and then LDA, PBE0, ωB97M-V, Hartree–Fock, MP2 and CCSD(T) (2 atoms): 9,259 s on 32 vCPUs (AMD EPYC).", "a search of the pair's configurations, in all-electron Hartree–Fock in PySCF (2 atoms): 4,620 s on 16 vCPUs (Intel Xeon).", "all-electron runs of a free atom in PySCF, from each high-spin filling of its s and d orbitals: r²SCAN, LDA, PBE0, ωB97M-V, Hartree–Fock, MP2 and CCSD(T), 2 runs (1 atoms): 72 to 236 s each on 16 vCPUs (Intel Xeon).", "all-electron r²SCAN single points without spin in PySCF, of the pair and its atoms (2 atoms): 331 s on 16 vCPUs (AMD EPYC)."]}